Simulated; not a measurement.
{"series": "cyclo[C(CO)CHCHCHCH]*, on the clean faces of conductors", "what_changes": "the face", "about": "These values are gathered from the members' own records, and the series may have further members that aren't given here. A pair of members is compared in the methods that have both. The methods disagree on it if two put it in opposite orders, each by more than any stated margin, and it's otherwise too close to tell if one is within that margin. Signs are counted likewise. A percentage is null where the mean size is within the margin. Agreement between methods doesn't show that they're right.", "quantities": [{"quantity": "the energy of cyclo[C(CO)CHCHCHCH](g) → cyclo[C(CO)CHCHCHCH]*, in eV", "methods_and_checks": ["Plane-wave PAW DFT. rev-vdW-DF2 made the structures and vibrations, from starts that learned potentials proposed, and r²SCAN+rVV10, optB88-vdW and RPBE are single points on those structures. optB88-vdW is close kin to rev-vdW-DF2, so their agreement shows little, and RPBE has no dispersion, so it binds large fragments too weakly. A star marks what is adsorbed. Each fragment is alone in its cell on a clean face, where a film that grows is crowded and rough. Energies are electronic, with no zero-point energy unless they say so. Against 9 binding energies of H, O and small molecules on Ru, Rh and Ir, derived from measurements, the mean absolute error was 0.33 eV (29% of the mean size) in rev-vdW-DF2, 0.49 (43%) in r²SCAN+rVV10, 0.33 (29%) in optB88-vdW and 0.29 (25%) in RPBE. In rev-vdW-DF2, all of them were too strong. RPBE's error is mostly that of NH₃ and two alkanes, which it binds too weakly or not at all. In rev-vdW-DF2, 7 differences between them of over 0.2 eV (0.61 on average) were 25% off, and 100% had the right sign. So rev-vdW-DF2 missed our pass mark (0.2 eV and 25%, with differences under 50% off and 85% right in sign). Trends between faces are barely tested. No measured case had a halogen, a precursor or a large ligand, or was on Mo or a compound."], "members": [{"member": "Ir(100)", "rev-vdW-DF2": -4.08, "r²SCAN+rVV10": -4.58, "optB88-vdW": -3.9, "RPBE": -2.41}, {"member": "Pt(111)", "rev-vdW-DF2": -3.21, "r²SCAN+rVV10": -3.76, "optB88-vdW": -3.01, "RPBE": -1.4}, {"member": "Rh(100)", "rev-vdW-DF2": -3.92, "r²SCAN+rVV10": -4.42, "optB88-vdW": -3.79, "RPBE": -2.25}, {"member": "Rh(211)", "rev-vdW-DF2": -3.79, "r²SCAN+rVV10": -4.29, "optB88-vdW": -3.6, "RPBE": -2.01}], "agreement": {"margin": 0.05, "all methods but RPBE": {"on_each_member's_sign": {"agree": 4, "disagree": 0}, "on_each_pair's_order": {"agree": 6, "disagree": 0}}, "all methods": {"on_each_member's_sign": {"agree": 4, "disagree": 0}, "on_each_pair's_order": {"agree": 6, "disagree": 0}}, "r²SCAN+rVV10 against rev-vdW-DF2": {"on_each_member's_sign": {"agree": 4, "disagree": 0}, "on_each_pair's_order": {"agree": 6, "disagree": 0}, "mean_difference": -0.512, "mean_absolute_difference_as_percent_of_the_mean_size": 13.7, "mean_absolute_difference_in_changes_between_members_as_percent_of_their_mean_size": 5.5}, "optB88-vdW against rev-vdW-DF2": {"on_each_member's_sign": {"agree": 4, "disagree": 0}, "on_each_pair's_order": {"agree": 6, "disagree": 0}, "mean_difference": 0.175, "mean_absolute_difference_as_percent_of_the_mean_size": 4.7, "mean_absolute_difference_in_changes_between_members_as_percent_of_their_mean_size": 8.0}, "RPBE against rev-vdW-DF2": {"on_each_member's_sign": {"agree": 4, "disagree": 0}, "on_each_pair's_order": {"agree": 6, "disagree": 0}, "mean_difference": 1.73, "mean_absolute_difference_as_percent_of_the_mean_size": 46.2, "mean_absolute_difference_in_changes_between_members_as_percent_of_their_mean_size": 19.3}}}]}